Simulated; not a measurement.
{"formula": "Mg2CuAu9", "space_group": "P4/mmm", "property": "plasma frequency and Fermi velocity", "method": {"name": "r²SCAN", "program": "The DFT code and BoltzTraP2 26.3.1", "known_error": "In our tests on 28 metals, its plasma frequencies missed the measured ones by 13% in the median and were mostly too high, most of all in the magnets Fe and FeSn, at 1.7 and 2.6 times the measured."}, "notes": ["BoltzTraP2 interpolated the bands from 676 irreducible k-points. The sums over the Fermi surface are at 300 K, without spin–orbit coupling. The plasma frequency is Drude's, unscreened. All electrons are taken to have one mean free path λ, which isn't calculated. Correlations that make electrons heavier are left out."], "structure": {"cell": {"a": 4.07, "c": 12.231}, "sites": [["Mg", "2g", 0, 0, 0.3291], ["Cu", "1a", 0, 0, 0], ["Au", "1c", 0.5, 0.5, 0], ["Au", "2e", 0, 0.5, 0.5], ["Au", "2h", 0.5, 0.5, 0.3304], ["Au", "4i", 0, 0.5, 0.1616]], "relaxed_in": "r²SCAN", "starting_structure": "a calculated one from the Alexandria database"}, "values": {"plasma_frequency_eV": 7.29, "rms_fermi_velocity_1e5_m_per_s": 10.8, "resistivity_times_mean_free_path_1e-16_ohm_m2": 10.3, "lowest_plasma_frequency_eV": 7.26, "highest_plasma_frequency_eV": 7.37, "resistivity_times_mean_free_path_along_best_axis_1e-16_ohm_m2": 10.3, "resistivity_times_mean_free_path_along_worst_axis_1e-16_ohm_m2": 10.3}, "ground_state": {"method": "r²SCAN", "program": "dft", "energy_above_hull_meV_per_atom": 19, "magnetic_order": "none"}, "notes_on_the_results": {"notes": ["The plasma frequency is 7.26 eV in the ab plane and 7.37 along c, with a root mean square of 7.29. On their own k-mesh, these sums have 0.30 states per eV and atom at the Fermi level."]}, "run_times": {"this_property": ["r²SCAN single point with band energies (12 atoms, 256 k-points, bands at 50 k-points): 27 s on 4 vCPUs (AMD EPYC).", "r²SCAN single point with band energies, 6 runs (12 atoms, 256 k-points): from 9 s (bands at 112 k-points) to 47 s (bands at 320 k-points) on 16 vCPUs, summing to 2.8 min.", "BoltzTraP2, band interpolation and Boltzmann transport, 4 runs (12 atoms, 8 bands): from 16 s (112 irreducible k-points) to 24 s (50 irreducible k-points) on 4 vCPUs (Intel Xeon), summing to 75 s.", "Together these used 51 vCPU-minutes."]}}